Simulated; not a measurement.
{"step": "Hf(NH3)Br3* → Hf(NH3)Br2* + Br*", "face": "HfN(100)", "about": "Part of a network of reactions for the thermal atomic layer deposition of HfN on itself. The slab was cut from the crystal at rev-vdW-DF2's lattice (a = 4.529 Å), and is 6.9 Å thick, with its lowest 50% of atoms held and Hf and N outermost. In rev-vdW-DF2 it had the lowest surface energy of 6 endings with the film's own formula, of 6 low-index faces that aren't polar, each in its smallest cell. In rev-vdW-DF2's tests of this slab with Cl, CO and an adatom, a finer k-mesh than the energies' moved an energy of adsorption by up to 0.02 eV (1.1%), a wider cell (where the site was the same) by 0.01 eV (0.6%), and more held layers by 0.07 eV (3.0%), where the percentages are of those energies' mean size. Its low work function can bring the program's warning of density in the vacuum, but 7.5 Å more vacuum moved the energies of NH₃, NH₂ and Br by at most 0.001 eV (0.1% of their binding). Vibrations are taken on a rigid slab, so by the reduced mass the stretch of a bond to one of its N, other than H's, can be a quarter or more too low.", "method": "Plane-wave PAW DFT in our DFT code. rev-vdW-DF2 made the structures and vibrations, from starts that learned potentials proposed, and r²SCAN+rVV10, optB88-vdW and RPBE are single points on those structures. optB88-vdW is close kin to rev-vdW-DF2, so their agreement shows little, and RPBE has no dispersion, so it binds large fragments too weakly. A star marks what is adsorbed. Each fragment is alone in its cell on a clean face, where a film that grows is crowded and rough. Energies are electronic, with no zero-point energy unless they say so. The slab is Hf40N40, with its lowest 40 atoms held, in a cell of 1.03 nm² by 25 Å, with a dipole correction. Its k-mesh is 2×2 shifted for structures and 3×3 for energies, which are extrapolated from a Gaussian smearing of 0.2 eV. Each energy had a search for lower electronic states. rev-vdW-DF2's also tested for a magnet, and the other methods have spin only where it found one. Wavenumbers are with the slab held still, so by the reduced mass the stretch of a bond to one of its atoms is too low, by up to about half where that atom is much the lighter. Reactants and products are each at their lowest found, and apart, from runs that aren't among those timed here. Atoms count as bonded within 1.22 times the sum of their covalent radii plus 0.1 Å, and hollows of different stacking aren't told apart.", "search": "The learned potential PET-MAD began 18 scans and 40 guesses with the bonds half made, and refined the lowest, which it also tried at 24 other places. Another learned potential climbed from 32 copies of the lowest tops. DFT tried 1 of the lowest paths, and a lower one may exist. Moves between sites and conformers are taken to be faster than the step. One calculator jumped between all these structures, which is the likely cause of any warning on its trajectory's energy.", "known_errors": ["Against 15 barriers of small molecules on Ru, Rh, Ir and NiAl, derived from measurements (three are those of functionals that match molecular beams, one of them RPBE), the mean absolute error was 0.41 eV (46% of the mean size) in rev-vdW-DF2, 0.50 (55%) in r²SCAN+rVV10, 0.35 (39%) in optB88-vdW and 0.16 (18%) in RPBE. On average rev-vdW-DF2 put the 7 from the gas 0.56 eV (77%) too low, the 5 splittings on the surface 0.29 eV (31%) too low and the 3 recombinations 0.28 eV (22%) too high. In rev-vdW-DF2, 29 differences between them of over 0.2 eV (0.87 on average) were 58% off, and 86% had the right sign. So rev-vdW-DF2 missed our pass mark (0.2 eV and 25%, with differences under 50% off and 85% right in sign). RPBE met it. Trends between faces are barely tested. No measured case had a halogen, a precursor or a large ligand, or was on Mo or a silicide.", "In all 26 whole reactions that were checked against tabulated enthalpies (of metal halides, carbonyls and RuO₄), all four methods put the way from the gaseous precursor to the film too far uphill, by a mean 1.6 to 1.9 eV a molecule (47% to 57% of the mean size). Their spread doesn't show this error, and how it's shared among the steps is unknown.", "A random 162 steps were searched again on PET-MAD alone, about three times as hard and from another seed. In rev-vdW-DF2 its top was over 0.1 eV lower (about 14% of a typical barrier) in 24, and that much higher in 11. Only 10 of the lower ones were converged saddles that lead to the products, and those were at most 0.5 eV lower.", "As a test of the program alone, VASP made r²SCAN+rVV10 single points on the same structures for 1099 steps of smaller fragments without spin. Its barriers differed from our DFT code's by a mean 0.004 eV (0.6% of their mean size), and by at most 0.03."], "outcome": "The top is a saddle that was converged on DFT's forces, with a negative curvature along its mode. DFT relaxations from its two sides gave the structures before and after it. Those could stop at 0.05 eV/Å, so either may be a shelf and no true minimum.", "top_above_the_reactants_eV": {"rev-vdW-DF2": 0.32, "r²SCAN+rVV10": 0.29, "optB88-vdW": 0.27, "RPBE": 0.27, "range": "0.05 eV, 17% of their mean size (0.05 eV without RPBE)"}, "reaction_energy_eV": {"rev-vdW-DF2": 0.07, "r²SCAN+rVV10": -0.04, "optB88-vdW": 0.02, "RPBE": -0.18, "range": "0.25 eV, of values near zero (0.11 eV without RPBE)", "signs": "differ"}, "rates": {"about": "By transition-state theory, at kT/h over the highest in free energy of the top and the two sides, with no tunnelling, diffusion or count of equivalent paths. Where two fragments meet, a constant is per site, and is to be multiplied by both coverages. The adsorbate's atoms vibrate harmonically on a rigid slab, with imaginary modes and those under 50 cm⁻¹ raised to that, which understates the entropy of what is loosely bound.", "°C": [200, 300, 400], "forward": {"rev-vdW-DF2_zero_point_change_to_the_top_eV": 0.0, "rev-vdW-DF2_prefactor_over_the_top_at_300_°C_per_s": "2.9e+12", "log10_rate_constant_per_s": {"rev-vdW-DF2": [9.0, 9.6, 10.1], "r²SCAN+rVV10": [9.3, 9.9, 10.3], "optB88-vdW": [9.5, 10.1, 10.4], "RPBE": [9.5, 10.1, 10.4], "range": [0.5, 0.5, 0.3], "range_without_RPBE": [0.5, 0.5, 0.3]}}, "backward": {"rev-vdW-DF2_zero_point_change_to_the_top_eV": 0.0, "rev-vdW-DF2_prefactor_over_the_top_at_300_°C_per_s": "6.2e+11", "log10_rate_constant_per_s": {"rev-vdW-DF2": [9.1, 9.5, 9.9], "r²SCAN+rVV10": [8.3, 8.9, 9.3], "optB88-vdW": [9.0, 9.5, 9.8], "RPBE": [6.9, 7.8, 8.3], "range": [2.2, 1.7, 1.6], "range_without_RPBE": [0.8, 0.6, 0.6]}}}, "in_rev-vdW-DF2": {"apart": {"Hf(NH3)Br3*": "Hf to 4 Hf and 1 N; Br to 1 Hf (×3)", "Hf(NH3)Br2*": "Hf to 4 Hf and 1 N; Br to 1 Hf (×2)", "Br*": "Br to 1 Hf"}, "along_the_path": {"before": {"eV_against_the_top_on_the_structures_mesh": -0.31, "parting_Hf1–Br3_Å": 2.76, "bonded": "Hf to 4 Hf and 1 N; Br to 1 Hf (×3)"}, "top": {"eV_against_the_top_on_the_structures_mesh": 0.0, "parting_Hf1–Br3_Å": 3.45, "bonded": "Hf to 4 Hf and 1 N; Br to 1 Hf (×2); Br to 2 Hf"}, "after": {"eV_against_the_top_on_the_structures_mesh": -0.34, "parting_Hf1–Br3_Å": 4.84, "bonded": "Hf to 4 Hf and 1 N; Br to 1 Hf (×3)"}}, "at_the_top": {"bonds_to_the_slab_Å": {"Hf1–N(s)": [2.16], "Hf1–Hf(s)": [3.1, 3.16, 3.17, 3.19], "Br2–Hf(s)": [2.75], "Br3–Hf(s)": [2.82, 3.33], "Br4–Hf(s)": [2.76]}, "own_bonds_Å": {"Hf1–Br2": 2.67, "Hf1–Br4": 2.66, "Hf1–N5": 2.41, "N5–H6": 1.02, "N5–H7": 1.02, "N5–H8": 1.03}, "bader_charge_e": -0.8, "bader_charges_e": {"Hf1": 1.24, "Br2": -0.68, "Br3": -0.72, "Br4": -0.68, "N5": -1.1, "H6": 0.37, "H7": 0.37, "H8": 0.39}, "work_function_eV": {"clean": 2.87, "with_it": 2.89}, "d_band_centre_of_the_bonded_atoms_when_clean_eV": 1.44, "largest_move_of_a_slab_atom_Å": 0.19, "wavenumbers_cm-1": "41i 43 47 55 60 69 85 97 116 122 124 140 163 174 186 302 513 566 1170 1586 1602 3316 3420 3454", "structure_Å": "Hf1 0.00 0.00 2.15; Br2 -1.22 -2.32 2.68; Br3 2.68 -2.13 2.60; Br4 1.20 2.30 2.72; N5 0.28 -0.22 4.53; H6 -0.56 -0.52 5.03; H7 0.66 0.60 5.00; H8 0.98 -0.98 4.63; Hf(s) -1.99 1.02 0.01; Hf(s) -0.96 -2.06 -0.04; Hf(s) 1.10 2.03 -0.03; Hf(s) 2.14 -1.06 0.04; N(s) 0.07 -0.01 0.00; Hf(s) 3.11 -4.04 -0.09"}}, "run_times": ["a search for a fragment's poses with the learned potential PET-MAD (88 atoms): 472 s on 16 vCPUs (AMD EPYC).", "a search for a step's saddles with the learned potential PET-MAD (88 atoms): 1,122 s on 16 vCPUs (Intel Xeon).", "rev-vdW-DF2 search for a saddle and its ends in our DFT code, with the learned potential PET-MAD choosing the steps (88 atoms): 1,244 s on 16 vCPUs (Intel Xeon).", "rev-vdW-DF2 relaxation of a slab in our DFT code (80 atoms): 41 s on 16 vCPUs (AMD EPYC).", "rev-vdW-DF2 single point on a slab in our DFT code, with a search for lower electronic states, 3 runs (80 to 88 atoms): 50 to 641 s each on 16 vCPUs (AMD EPYC, Intel Xeon).", "r²SCAN+rVV10 single point on a slab in our DFT code, with a search for lower electronic states, 2 runs (80 to 88 atoms): 185 to 231 s each on 16 vCPUs (AMD EPYC).", "optB88-vdW single point on a slab in our DFT code, with a search for lower electronic states, 2 runs (80 to 88 atoms): 68 to 95 s each on 16 vCPUs (AMD EPYC, Intel Xeon).", "RPBE single point on a slab in our DFT code, with a search for lower electronic states, 2 runs (80 to 88 atoms): 60 to 73 s each on 16 vCPUs (AMD EPYC).", "searches for saddles and their ends with a learned potential, and not DFT (88 atoms): 16 s on one shared H100.", "rev-vdW-DF2 force constants of an adsorbate by finite differences in our DFT code, 2 runs (88 atoms): 418 to 474 s each on 16 vCPUs (AMD EPYC)."]}